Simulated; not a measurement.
{"material": "amorphous Al₁O₀.₆N₀.₆ on GaAs", "family": "amorphous insulators on silicon, germanium and other cubic channels", "design": {"channel": "GaAs", "host": "Al", "guest": "Al", "share": 0.5, "nitrogen": 0.5}, "what": "one periodic stack of amorphous Al₁O₀.₆N₀.₆ and GaAs(001), with two interfaces", "formula": "Al77Ga48As40N51O51", "method": "A stack is periodic, with two abrupt interfaces on GaAs(001), and has no native oxide, interlayer, hydrogen or fixed charge. Both of the channel's faces end in Ga. The insulator has just enough extra anions to take the electrons of the faces' cut bonds. The insulator was melted and quenched between the faces by the learned potential PET-MAD, with every mass set to 25 u, under restraints that keep the channel whole, its back bonds free of anions, the anions apart and the film unpolarised. Then r²SCAN relaxed it for up to about eight steps at one k-point, with the channel's inner planes held, and lined up the two sides by the potentials at their atoms. The insulator's edges are medians over 6 cells of the glass alone, which PET-MAD quenched and r²SCAN relaxed. They are from PBE0 with 1/ε∞ of exact exchange, in one snapshot of PET-MAD's zero-point and 300 K vibrations. The channel's edges are HSE06's at r²SCAN's lattice, with the valence edge raised as spin–orbit coupling raises r²SCAN's. The code is our DFT code, but for the channel's lattice and spin–orbit shift and the glass's ε∞, which are VASP's.", "check_against_measurements": {"summary": "This method failed its check, against internal photoemission from one group on 12 channels and photoemission from seven groups on silicon. Between channels, a change in the insulator's conduction edge over the channel's valence edge was 0.68 eV off (root mean square), where 0.5 was allowed and predicting no change gives 0.70. A change of insulator was 0.69 eV off for electrons, against 0.64, and 0.87 for holes, against 0.92. Without silica, both were about twice as far off as predicting no change. Against internal photoemission, the conduction edges of insulators other than silica lay 0.5 eV too low on silicon, on average, and 0.5 eV too high on germanium. Barriers for holes were 0.7 eV too high on average, and Al₂O₃'s and HfO₂'s on silicon 0.9 to 2.3 eV too high. Nine of the alloy channels weren't compared, SiGe among them. The channel's gap, which the barrier for electrons subtracts, is unchecked, as are the density, the permittivity and the bonds.", "properties": {}}, "caveats": ["The potential feels no long-range field, and it sets where the ions near the interface end up, and so the interface's dipole. Melting eight pairs again in r²SCAN moved their mean barriers by up to 0.7 eV, and the standard errors leave that out.", "A stack has a gap if r²SCAN gives it over 0.3 eV at its one k-point. The others are averaged in, and the mean is unsound if they are the majority.", "By our own rule, a cell is partly crystallised if its cations' strongest Bragg peak is over half a perfect crystal's. Glassy ones have 0.15 to 0.4 of it, and some lie between.", "The hybrid's gaps of these glasses can miss those of real films by about 2 eV either way. Silica's is 9.9 eV against a measured 8.9 (Afanas'ev and Stesmans, 2000)."], "against_photoemission": "This very pair wasn't compared. In the check's Al₂O₃ on GaAs, the insulator's conduction edge over the channel's valence edge is 0.12 eV below one group's measured value, and the barrier for holes is 1.19 eV above what follows from that group's gap of the insulator. Nitrogen moves the valence edge, and this design may miss by another amount.", "this_stack": {"electron_barrier_ev": 1.461, "hole_barrier_ev": 2.005, "r2scan_gap_at_one_k_point_ev": 1.48}, "mean_of_all_stacks": {"electron_barrier_ev": 1.253, "hole_barrier_ev": 2.214, "percent_with_a_gap": 90.0}, "partly_crystallised": false, "strongest_bragg_peak_of_the_cations": 0.17, "mean_atom_of_the_channel_faces": {"bonds_to_insulator_anions": 1.812, "bonds_to_insulator_cations": 0.312, "bonds_along_the_face": 0.0, "share_with_under_four_bonds": 0.188}, "largest_force_left_ev_angstrom": 0.059, "quench_ps": 13.8, "structure_from_learned_potential": {"lattice_angstrom": [[11.336, 0.0, 0.0], [0.0, 11.336, 0.0], [0.0, 0.0, 32.151]], "sites_fractional": [["Ga", 0.9729, 0.9431, 0.4617], ["Ga", 0.3068, 0.3023, 0.4474], ["Ga", 0.0124, 0.5263, 0.4355], ["Ga", 0.2754, 0.8308, 0.4513], ["Ga", 0.5149, 0.0378, 0.4354], ["Ga", 0.715, 0.2206, 0.4236], ["Ga", 0.5056, 0.5306, 0.4403], ["Ga", 0.7437, 0.7457, 0.4417], ["As", 0.1397, 0.3852, 0.4015], ["As", 0.3741, 0.1488, 0.3956], ["As", 0.1185, 0.89, 0.4043], ["As", 0.3658, 0.6494, 0.4016], ["As", 0.6271, 0.3951, 0.3933], ["As", 0.8873, 0.1146, 0.4033], ["As", 0.6317, 0.8855, 0.3964], ["As", 0.8688, 0.629, 0.3941], ["Ga", 0.0062, 0.2518, 0.3567], ["Ga", 0.2507, 0.0113, 0.3547], ["Ga", 0.0034, 0.7543, 0.3541], ["Ga", 0.2553, 0.5105, 0.3545], ["Ga", 0.5044, 0.2595, 0.3511], ["Ga", 0.7595, 0.004, 0.353], ["Ga", 0.5021, 0.755, 0.3546], ["Ga", 0.7546, 0.5049, 0.3491], ["As", 0.125, 0.125, 0.3085], ["As", 0.375, 0.375, 0.3085], ["As", 0.125, 0.625, 0.3085], ["As", 0.375, 0.875, 0.3085], ["As", 0.625, 0.125, 0.3085], ["As", 0.875, 0.375, 0.3085], ["As", 0.625, 0.625, 0.3085], ["As", 0.875, 0.875, 0.3085], ["Ga", 0.0, 0.0, 0.2644], ["Ga", 0.25, 0.25, 0.2644], ["Ga", 0.0, 0.5, 0.2644], ["Ga", 0.25, 0.75, 0.2644], ["Ga", 0.5, 0.0, 0.2644], ["Ga", 0.75, 0.25, 0.2644], ["Ga", 0.5, 0.5, 0.2644], ["Ga", 0.75, 0.75, 0.2644], ["As", 0.125, 0.375, 0.2204], ["As", 0.375, 0.125, 0.2204], ["As", 0.125, 0.875, 0.2204], ["As", 0.375, 0.625, 0.2204], ["As", 0.625, 0.375, 0.2204], ["As", 0.875, 0.125, 0.2204], ["As", 0.625, 0.875, 0.2204], ["As", 0.875, 0.625, 0.2204], ["Ga", 0.0, 0.25, 0.1763], ["Ga", 0.25, 0.0, 0.1763], ["Ga", 0.0, 0.75, 0.1763], ["Ga", 0.25, 0.5, 0.1763], ["Ga", 0.5, 0.25, 0.1763], ["Ga", 0.75, 0.0, 0.1763], ["Ga", 0.5, 0.75, 0.1763], ["Ga", 0.75, 0.5, 0.1763], ["As", 0.125, 0.125, 0.1322], ["As", 0.375, 0.375, 0.1322], ["As", 0.125, 0.625, 0.1322], ["As", 0.375, 0.875, 0.1322], ["As", 0.625, 0.125, 0.1322], ["As", 0.875, 0.375, 0.1322], ["As", 0.625, 0.625, 0.1322], ["As", 0.875, 0.875, 0.1322], ["Ga", 0.998, 0.0024, 0.0889], ["Ga", 0.2543, 0.2575, 0.0857], ["Ga", 0.0062, 0.4951, 0.0899], ["Ga", 0.2564, 0.7505, 0.0866], ["Ga", 0.4996, 0.9999, 0.0876], ["Ga", 0.7468, 0.2537, 0.0866], ["Ga", 0.4938, 0.5035, 0.0852], ["Ga", 0.7481, 0.7494, 0.0896], ["As", 0.1388, 0.3967, 0.0419], ["As", 0.3923, 0.1368, 0.0408], ["As", 0.1237, 0.8772, 0.0451], ["As", 0.3823, 0.6359, 0.0371], ["As", 0.6321, 0.3904, 0.0395], ["As", 0.8784, 0.13, 0.0426], ["As", 0.6208, 0.866, 0.0447], ["As", 0.8812, 0.6232, 0.0506], ["Ga", 0.9998, 0.2785, 0.0038], ["Ga", 0.2181, 0.0403, 0.0104], ["Ga", 0.0041, 0.7355, 0.0041], ["Ga", 0.2289, 0.5599, 0.9893], ["Ga", 0.5613, 0.2319, 0.9953], ["Ga", 0.7816, 0.9625, 0.0089], ["Ga", 0.5264, 0.7419, 0.9865], ["Ga", 0.771, 0.5211, 0.9974], ["Al", 0.4, 0.1764, 0.6593], ["O", 0.0467, 0.7297, 0.5525], ["Al", 0.5443, 0.3093, 0.7275], ["N", 0.581, 0.742, 0.6019], ["Al", 0.1965, 0.0956, 0.851], ["N", 0.8536, 0.2596, 0.8862], ["Al", 0.7154, 0.4349, 0.7826], ["N", 0.2669, 0.5876, 0.518], ["O", 0.7542, 0.5791, 0.8696], ["O", 0.4941, 0.0428, 0.9257], ["N", 0.7684, 0.8814, 0.5777], ["N", 0.6039, 0.6551, 0.4722], ["O", 0.442, 0.8821, 0.8387], ["Al", 0.5685, 0.2986, 0.491], ["N", 0.7179, 0.594, 0.7702], ["Al", 0.3752, 0.4725, 0.5241], ["O", 0.7838, 0.0995, 0.5429], ["O", 0.9027, 0.6628, 0.8188], ["Al", 0.0089, 0.4845, 0.9392], ["O", 0.8564, 0.4297, 0.8171], ["O", 0.3912, 0.7918, 0.6682], ["O", 0.5765, 0.0197, 0.585], ["Al", 0.2023, 0.324, 0.7113], ["Al", 0.42, 0.1484, 0.8922], ["Al", 0.3441, 0.7854, 0.7313], ["N", 0.7871, 0.6226, 0.5417], ["Al", 0.2722, 0.3967, 0.9085], ["Al", 0.8655, 0.6729, 0.7471], ["O", 0.2983, 0.7815, 0.7902], ["N", 0.6139, 0.3936, 0.8289], ["N", 0.2849, 0.6269, 0.7199], ["Al", 0.7604, 0.2779, 0.5417], ["O", 0.5088, 0.545, 0.5474], ["Al", 0.5599, 0.9892, 0.8344], ["N", 0.7619, 0.2016, 0.8025], ["Al", 0.3715, 0.5137, 0.7521], ["Al", 0.0949, 0.7905, 0.7008], ["N", 0.8553, 0.8237, 0.48], ["Al", 0.7472, 0.0402, 0.5941], ["N", 0.8382, 0.7982, 0.8981], ["Al", 0.9508, 0.6711, 0.6603], ["N", 0.6751, 0.189, 0.9568], ["Al", 0.2572, 0.2158, 0.5407], ["O", 0.3174, 0.0258, 0.8805], ["N", 0.0129, 0.5691, 0.8873], ["N", 0.4245, 0.9171, 0.4644], ["Al", 0.011, 0.9585, 0.6368], ["Al", 0.8002, 0.2079, 0.7439], ["Al", 0.5988, 0.233, 0.8116], ["N", 0.2315, 0.863, 0.5129], ["O", 0.7052, 0.9336, 0.9564], ["Al", 0.936, 0.2905, 0.8006], ["O", 0.2549, 0.2166, 0.822], ["O", 0.2248, 0.1638, 0.735], ["O", 0.9117, 0.0654, 0.61], ["Al", 0.8715, 0.5195, 0.579], ["Al", 0.4577, 0.6326, 0.5929], ["N", 0.5305, 0.1882, 0.6914], ["Al", 0.1364, 0.5729, 0.7408], ["N", 0.119, 0.6759, 0.6561], ["N", 0.4171, 0.5892, 0.8036], ["Al", 0.0211, 0.2713, 0.8818], ["N", 0.662, 0.8023, 0.8235], ["N", 0.1536, 0.9661, 0.8241], ["N", 0.1338, 0.8974, 0.6048], ["N", 0.5077, 0.4732, 0.7259], ["O", 0.0231, 0.2819, 0.6331], ["Al", 0.736, 0.6605, 0.8207], ["O", 0.3764, 0.0985, 0.5417], ["O", 0.9854, 0.1558, 0.8255], ["N", 0.3016, 0.7063, 0.5959], ["O", 0.3194, 0.0533, 0.6428], ["Al", 0.732, 0.3201, 0.634], ["Al", 0.5581, 0.795, 0.6584], ["O", 0.121, 0.1682, 0.9845], ["N", 0.8925, 0.3951, 0.9691], ["N", 0.9539, 0.846, 0.6757], ["Al", 0.7524, 0.3978, 0.8631], ["O", 0.5953, 0.245, 0.543], ["N", 0.805, 0.0878, 0.7032], ["N", 0.3339, 0.2527, 0.9223], ["Al", 0.2075, 0.1596, 0.9381], ["N", 0.94, 0.2949, 0.7457], ["Al", 0.7458, 0.5716, 0.6658], ["O", 0.6958, 0.4186, 0.9162], ["Al", 0.749, 0.7241, 0.5887], ["N", 0.6016, 0.166, 0.4596], ["N", 0.2194, 0.8931, 0.7076], ["O", 0.6549, 0.4422, 0.6529], ["Al", 0.2906, 0.6407, 0.6577], ["O", 0.4515, 0.2432, 0.6113], ["Al", 0.8296, 0.123, 0.8455], ["N", 0.0108, 0.5898, 0.4856], ["Al", 0.1384, 0.037, 0.7191], ["Al", 0.7818, 0.3014, 0.9376], ["Al", 0.8003, 0.9347, 0.5233], ["N", 0.4034, 0.5213, 0.6345], ["N", 0.2813, 0.377, 0.7598], ["N", 0.1436, 0.5476, 0.7998], ["N", 0.0673, 0.0845, 0.6702], ["O", 0.8749, 0.971, 0.8308], ["O", 0.3161, 0.4261, 0.855], ["Al", 0.5041, 0.1504, 0.5715], ["N", 0.5143, 0.7752, 0.7516], ["Al", 0.4737, 0.4879, 0.8443], ["O", 0.6933, 0.017, 0.8741], ["Al", 0.276, 0.8721, 0.8375], ["N", 0.0296, 0.4841, 0.5707], ["Al", 0.0037, 0.5241, 0.8292], ["Al", 0.109, 0.5639, 0.5293], ["N", 0.8375, 0.6267, 0.6225], ["N", 0.9828, 0.9827, 0.5209], ["Al", 0.6437, 0.5685, 0.9131], ["Al", 0.3643, 0.9576, 0.5167], ["Al", 0.9704, 0.1162, 0.5544], ["Al", 0.2631, 0.6455, 0.8189], ["Al", 0.7724, 0.8825, 0.8573], ["Al", 0.4777, 0.7507, 0.8073], ["N", 0.0792, 0.6276, 0.966], ["N", 0.2545, 0.7253, 0.872], ["N", 0.6136, 0.6543, 0.6821], ["Al", 0.3753, 0.9395, 0.9289], ["O", 0.6165, 0.9339, 0.6705], ["Al", 0.6482, 0.0516, 0.9282], ["Al", 0.8791, 0.9425, 0.7163], ["Al", 0.5853, 0.6285, 0.7376], ["O", 0.4492, 0.8196, 0.5359], ["O", 0.5172, 0.1423, 0.8487], ["O", 0.6936, 0.3983, 0.5029], ["N", 0.5059, 0.5852, 0.8878], ["N", 0.4224, 0.7921, 0.9441], ["Al", 0.537, 0.8078, 0.4859], ["N", 0.4381, 0.3978, 0.4761], ["O", 0.642, 0.8976, 0.511], ["Al", 0.3048, 0.7318, 0.539], ["Al", 0.1543, 0.1829, 0.633], ["O", 0.779, 0.3814, 0.5857], ["Al", 0.6508, 0.8653, 0.7668], ["Al", 0.1397, 0.7323, 0.6028], ["O", 0.4821, 0.2405, 0.7741], ["Al", 0.8929, 0.6683, 0.8764], ["O", 0.0053, 0.9906, 0.7499], ["O", 0.2289, 0.2347, 0.4892], ["N", 0.2688, 0.2881, 0.6589], ["Al", 0.5933, 0.874, 0.5659], ["Al", 0.3267, 0.2234, 0.7729], ["O", 0.3198, 0.3598, 0.5604], ["Al", 0.0979, 0.8884, 0.5455], ["N", 0.8758, 0.567, 0.7015], ["Al", 0.3831, 0.6666, 0.9092], ["Al", 0.0321, 0.3266, 0.5793], ["Al", 0.7756, 0.7923, 0.9485], ["O", 0.1127, 0.1497, 0.894], ["Al", 0.9258, 0.1746, 0.6622], ["Al", 0.3531, 0.3702, 0.6161], ["O", 0.7069, 0.1642, 0.6283], ["Al", 0.2112, 0.3891, 0.8134], ["O", 0.6103, 0.006, 0.7839], ["O", 0.8451, 0.3167, 0.6714], ["O", 0.0324, 0.6969, 0.741], ["O", 0.0954, 0.4447, 0.7091], ["Al", 0.526, 0.5144, 0.6711], ["Al", 0.9121, 0.692, 0.511], ["Al", 0.2757, 0.9087, 0.6499], ["N", 0.6841, 0.6514, 0.9626], ["O", 0.8791, 0.8343, 0.9879], ["O", 0.9235, 0.2633, 0.5433], ["O", 0.0583, 0.3617, 0.835], ["N", 0.2771, 0.546, 0.9323], ["Al", 0.938, 0.4091, 0.7056], ["O", 0.6945, 0.3317, 0.7415], ["O", 0.7974, 0.827, 0.7449], ["Al", 0.6552, 0.5527, 0.5171], ["N", 0.1294, 0.1846, 0.5735], ["Al", 0.0112, 0.0022, 0.8051], ["Al", 0.1525, 0.6425, 0.909], ["O", 0.2602, 0.0139, 0.9555], ["O", 0.1046, 0.3668, 0.9193], ["Al", 0.6501, 0.0837, 0.6784]]}, "structure_after_r2scan": {"lattice_angstrom": [[11.336, 0.0, 0.0], [0.0, 11.336, 0.0], [0.0, 0.0, 32.151]], "sites_fractional": [["Ga", 0.9701, 0.92, 0.4632], ["Ga", 0.3015, 0.2883, 0.447], ["Ga", 0.0083, 0.5161, 0.4343], ["Ga", 0.273, 0.8133, 0.4498], ["Ga", 0.5134, 0.0221, 0.4356], ["Ga", 0.714, 0.2119, 0.4239], ["Ga", 0.501, 0.5154, 0.4403], ["Ga", 0.7373, 0.7289, 0.4422], ["As", 0.1385, 0.3776, 0.401], ["As", 0.3729, 0.1377, 0.3958], ["As", 0.1146, 0.8805, 0.4046], ["As", 0.364, 0.6404, 0.4017], ["As", 0.6251, 0.3873, 0.3937], ["As", 0.8867, 0.1083, 0.4035], ["As", 0.6331, 0.8764, 0.3966], ["As", 0.8662, 0.622, 0.3934], ["Ga", 0.0026, 0.248, 0.3569], ["Ga", 0.2469, 0.0071, 0.3548], ["Ga", 0.0002, 0.7509, 0.3541], ["Ga", 0.2515, 0.5059, 0.3543], ["Ga", 0.5004, 0.254, 0.3515], ["Ga", 0.7582, 0.002, 0.3535], ["Ga", 0.4997, 0.7514, 0.3549], ["Ga", 0.75, 0.4995, 0.349], ["As", 0.125, 0.125, 0.3085], ["As", 0.375, 0.375, 0.3085], ["As", 0.125, 0.625, 0.3085], ["As", 0.375, 0.875, 0.3085], ["As", 0.625, 0.125, 0.3085], ["As", 0.875, 0.375, 0.3085], ["As", 0.625, 0.625, 0.3085], ["As", 0.875, 0.875, 0.3085], ["Ga", 0.0, 0.0, 0.2644], ["Ga", 0.25, 0.25, 0.2644], ["Ga", 0.0, 0.5, 0.2644], ["Ga", 0.25, 0.75, 0.2644], ["Ga", 0.5, 0.0, 0.2644], ["Ga", 0.75, 0.25, 0.2644], ["Ga", 0.5, 0.5, 0.2644], ["Ga", 0.75, 0.75, 0.2644], ["As", 0.125, 0.375, 0.2204], ["As", 0.375, 0.125, 0.2204], ["As", 0.125, 0.875, 0.2204], ["As", 0.375, 0.625, 0.2204], ["As", 0.625, 0.375, 0.2204], ["As", 0.875, 0.125, 0.2204], ["As", 0.625, 0.875, 0.2204], ["As", 0.875, 0.625, 0.2204], ["Ga", 0.0, 0.25, 0.1763], ["Ga", 0.25, 0.0, 0.1763], ["Ga", 0.0, 0.75, 0.1763], ["Ga", 0.25, 0.5, 0.1763], ["Ga", 0.5, 0.25, 0.1763], ["Ga", 0.75, 0.0, 0.1763], ["Ga", 0.5, 0.75, 0.1763], ["Ga", 0.75, 0.5, 0.1763], ["As", 0.125, 0.125, 0.1322], ["As", 0.375, 0.375, 0.1322], ["As", 0.125, 0.625, 0.1322], ["As", 0.375, 0.875, 0.1322], ["As", 0.625, 0.125, 0.1322], ["As", 0.875, 0.375, 0.1322], ["As", 0.625, 0.625, 0.1322], ["As", 0.875, 0.875, 0.1322], ["Ga", 0.9991, 0.9988, 0.0888], ["Ga", 0.2567, 0.2538, 0.0858], ["Ga", 0.0076, 0.4928, 0.0897], ["Ga", 0.2579, 0.747, 0.0866], ["Ga", 0.5012, 0.9967, 0.0875], ["Ga", 0.7487, 0.2494, 0.0864], ["Ga", 0.4951, 0.4999, 0.0851], ["Ga", 0.749, 0.7467, 0.0892], ["As", 0.137, 0.3883, 0.0414], ["As", 0.389, 0.1289, 0.0405], ["As", 0.1197, 0.8665, 0.0452], ["As", 0.3785, 0.6266, 0.0367], ["As", 0.6298, 0.3798, 0.0392], ["As", 0.8753, 0.1195, 0.0416], ["As", 0.6165, 0.8575, 0.0438], ["As", 0.8774, 0.6147, 0.0499], ["Ga", 0.9977, 0.2665, 0.0041], ["Ga", 0.215, 0.0288, 0.0113], ["Ga", 0.0015, 0.7239, 0.0029], ["Ga", 0.2224, 0.5434, 0.9894], ["Ga", 0.5564, 0.2179, 0.9955], ["Ga", 0.7786, 0.9495, 0.0074], ["Ga", 0.5238, 0.7262, 0.9856], ["Ga", 0.7683, 0.5058, 0.9973], ["Al", 0.393, 0.149, 0.6586], ["O", 0.0408, 0.7074, 0.5525], ["Al", 0.5355, 0.284, 0.7275], ["N", 0.572, 0.7181, 0.602], ["Al", 0.1877, 0.0711, 0.8517], ["N", 0.8467, 0.2381, 0.8867], ["Al", 0.7078, 0.4096, 0.7831], ["N", 0.2567, 0.5656, 0.5167], ["O", 0.748, 0.5562, 0.8695], ["O", 0.4882, 0.0234, 0.9258], ["N", 0.7593, 0.8566, 0.578], ["N", 0.5986, 0.6379, 0.472], ["O", 0.4319, 0.8599, 0.8372], ["Al", 0.5606, 0.2806, 0.491], ["N", 0.7074, 0.5684, 0.7705], ["Al", 0.366, 0.452, 0.5238], ["O", 0.7785, 0.0738, 0.5434], ["O", 0.8927, 0.6381, 0.8165], ["Al", 0.0034, 0.4665, 0.9391], ["O", 0.8488, 0.4052, 0.8179], ["O", 0.3824, 0.7632, 0.6682], ["O", 0.569, 0.9967, 0.5838], ["Al", 0.1947, 0.2973, 0.7115], ["Al", 0.4126, 0.1266, 0.8919], ["Al", 0.336, 0.7585, 0.7304], ["N", 0.7788, 0.6007, 0.5426], ["Al", 0.2662, 0.3759, 0.909], ["Al", 0.8588, 0.647, 0.75], ["O", 0.2907, 0.7549, 0.79], ["N", 0.6061, 0.3694, 0.8294], ["N", 0.2762, 0.6, 0.7198], ["Al", 0.7512, 0.2574, 0.5418], ["O", 0.4993, 0.5251, 0.5469], ["Al", 0.5517, 0.9643, 0.8336], ["N", 0.7543, 0.1775, 0.8031], ["Al", 0.3631, 0.4877, 0.7522], ["Al", 0.0874, 0.7661, 0.7012], ["N", 0.8498, 0.8032, 0.4805], ["Al", 0.7392, 0.0147, 0.5945], ["N", 0.833, 0.776, 0.8969], ["Al", 0.9427, 0.6467, 0.6617], ["N", 0.671, 0.1694, 0.9578], ["Al", 0.2477, 0.1952, 0.5399], ["O", 0.3096, 0.0036, 0.8812], ["N", 0.0068, 0.5478, 0.8864], ["N", 0.4201, 0.9001, 0.4638], ["Al", 0.0052, 0.9349, 0.6373], ["Al", 0.7917, 0.1834, 0.7444], ["Al", 0.5913, 0.209, 0.8119], ["N", 0.2242, 0.8415, 0.5121], ["O", 0.7, 0.9147, 0.9552], ["Al", 0.9258, 0.2644, 0.8018], ["O", 0.2462, 0.1918, 0.8221], ["O", 0.2185, 0.1377, 0.735], ["O", 0.9038, 0.0395, 0.6103], ["Al", 0.862, 0.496, 0.5796], ["Al", 0.4479, 0.6097, 0.5932], ["N", 0.5234, 0.1644, 0.6909], ["Al", 0.1282, 0.5469, 0.7407], ["N", 0.1105, 0.6513, 0.6561], ["N", 0.4094, 0.5642, 0.8035], ["Al", 0.0142, 0.2494, 0.883], ["N", 0.6522, 0.7797, 0.8235], ["N", 0.1456, 0.9416, 0.8244], ["N", 0.1279, 0.8737, 0.6054], ["N", 0.4984, 0.4477, 0.7256], ["O", 0.0087, 0.2592, 0.6321], ["Al", 0.723, 0.6362, 0.821], ["O", 0.3678, 0.0779, 0.5406], ["O", 0.9775, 0.1299, 0.826], ["N", 0.2925, 0.6819, 0.5953], ["O", 0.3261, 0.0198, 0.6422], ["Al", 0.7227, 0.2947, 0.6348], ["Al", 0.5496, 0.7698, 0.6586], ["O", 0.1182, 0.1541, 0.9851], ["N", 0.8873, 0.3804, 0.9693], ["N", 0.9467, 0.8222, 0.676], ["Al", 0.7445, 0.3746, 0.8639], ["O", 0.5879, 0.2207, 0.5422], ["N", 0.7974, 0.0624, 0.7036], ["N", 0.328, 0.2322, 0.9218], ["Al", 0.2025, 0.1404, 0.9385], ["N", 0.9313, 0.2704, 0.7468], ["Al", 0.7378, 0.5457, 0.6669], ["O", 0.6892, 0.3975, 0.9169], ["Al", 0.7395, 0.7001, 0.59], ["N", 0.5985, 0.1534, 0.458], ["N", 0.2121, 0.8683, 0.7073], ["O", 0.6463, 0.4177, 0.653], ["Al", 0.2806, 0.6134, 0.6579], ["O", 0.4431, 0.2189, 0.6108], ["Al", 0.8211, 0.0978, 0.8461], ["N", 0.0002, 0.5697, 0.4857], ["Al", 0.131, 0.0123, 0.719], ["Al", 0.7771, 0.2826, 0.9387], ["Al", 0.7929, 0.9109, 0.5239], ["N", 0.3939, 0.4963, 0.6343], ["N", 0.273, 0.3508, 0.7598], ["N", 0.1358, 0.5212, 0.7995], ["N", 0.0603, 0.0625, 0.67], ["O", 0.866, 0.9463, 0.8297], ["O", 0.3073, 0.404, 0.855], ["Al", 0.4956, 0.1268, 0.571], ["N", 0.5055, 0.7503, 0.7507], ["Al", 0.4662, 0.4641, 0.8448], ["O", 0.6876, 0.9964, 0.8738], ["Al", 0.267, 0.8467, 0.8373], ["N", 0.0195, 0.4613, 0.5699], ["Al", 0.9967, 0.4971, 0.8292], ["Al", 0.0996, 0.5419, 0.5291], ["N", 0.8292, 0.6024, 0.6236], ["N", 0.977, 0.9595, 0.5217], ["Al", 0.6382, 0.5478, 0.9134], ["Al", 0.3572, 0.9358, 0.5164], ["Al", 0.957, 0.0928, 0.5546], ["Al", 0.2554, 0.6186, 0.8191], ["Al", 0.7638, 0.8598, 0.8569], ["Al", 0.464, 0.7277, 0.8059], ["N", 0.0735, 0.6131, 0.9648], ["N", 0.2483, 0.7015, 0.8713], ["N", 0.6048, 0.6286, 0.6819], ["Al", 0.369, 0.9205, 0.9296], ["O", 0.6103, 0.9084, 0.67], ["Al", 0.6416, 0.0333, 0.9282], ["Al", 0.871, 0.9167, 0.717], ["Al", 0.5764, 0.6027, 0.7374], ["O", 0.4414, 0.799, 0.5357], ["O", 0.5095, 0.1171, 0.8484], ["O", 0.6852, 0.3791, 0.5037], ["N", 0.4996, 0.5613, 0.8882], ["N", 0.4181, 0.7726, 0.9429], ["Al", 0.5295, 0.7884, 0.4861], ["N", 0.4321, 0.3816, 0.4754], ["O", 0.6362, 0.8749, 0.5108], ["Al", 0.2953, 0.7087, 0.5384], ["Al", 0.1397, 0.1652, 0.6324], ["O", 0.7703, 0.3572, 0.5865], ["Al", 0.6421, 0.8399, 0.7667], ["Al", 0.1316, 0.7085, 0.603], ["O", 0.4742, 0.2151, 0.7741], ["Al", 0.8866, 0.6464, 0.8748], ["O", 0.998, 0.9663, 0.7498], ["O", 0.223, 0.2179, 0.4882], ["N", 0.2599, 0.2613, 0.6583], ["Al", 0.5853, 0.8499, 0.566], ["Al", 0.3187, 0.198, 0.7733], ["O", 0.3123, 0.3376, 0.5599], ["Al", 0.0933, 0.8672, 0.5462], ["N", 0.8678, 0.5418, 0.7029], ["Al", 0.3778, 0.6448, 0.9093], ["Al", 0.0215, 0.304, 0.5783], ["Al", 0.7722, 0.7746, 0.9478], ["O", 0.1057, 0.1276, 0.8948], ["Al", 0.9149, 0.1494, 0.6626], ["Al", 0.3449, 0.345, 0.6157], ["O", 0.7005, 0.1384, 0.6286], ["Al", 0.2032, 0.3626, 0.8138], ["O", 0.6012, 0.9807, 0.783], ["O", 0.8347, 0.2908, 0.6726], ["O", 0.0252, 0.6716, 0.7409], ["O", 0.0873, 0.4181, 0.7093], ["Al", 0.5171, 0.489, 0.6709], ["Al", 0.9039, 0.6714, 0.5123], ["Al", 0.27, 0.8818, 0.65], ["N", 0.6806, 0.6344, 0.962], ["O", 0.8767, 0.8228, 0.9862], ["O", 0.9131, 0.2406, 0.5424], ["O", 0.0507, 0.3366, 0.8356], ["N", 0.2707, 0.5261, 0.9323], ["Al", 0.9293, 0.3835, 0.7065], ["O", 0.6848, 0.3061, 0.7422], ["O", 0.7894, 0.8011, 0.7454], ["Al", 0.6466, 0.5335, 0.5176], ["N", 0.1199, 0.1634, 0.5728], ["Al", 0.0034, 0.9784, 0.8053], ["Al", 0.1459, 0.6232, 0.9087], ["O", 0.2556, 0.9957, 0.9568], ["O", 0.0976, 0.3469, 0.9197], ["Al", 0.6422, 0.0583, 0.6786]]}, "definitions": "The barrier for holes is the channel's valence edge less the insulator's, and that for electrons is the insulator's conduction edge less the channel's. By our own rule, the glass's valence edge passes over one filled level for every 20 anions, which in oxides usually puts it 0.2 to 0.7 eV under the highest, and with nitrogen can put it further. Its conduction edge passes over up to as many empty levels that are spread over fewer than ten atoms.", "run_times": ["r²SCAN and HSE06 on the channel's crystal in our DFT code (8 atoms): 46 s on 16 vCPUs (Intel Xeon).", "melt, quench and vibrations of the glass with PET-MAD, 6 runs (132 atoms): 2,852 to 2,933 s each on 4 vCPUs (AMD EPYC).", "r²SCAN relaxation of the glass in our DFT code, 6 runs (132 atoms): 133 to 817 s each on 16 vCPUs (AMD EPYC, Intel Xeon).", "levels of the glass in our DFT code, once with HSE06 and twice with dielectric-dependent PBE0, 6 runs (132 atoms): 118 to 254 s each on 16 vCPUs (AMD EPYC, Intel Xeon).", "melt and quench of the insulator on the channel with PET-MAD, 10 runs (267 atoms): 627 to 1,463 s each on 16 vCPUs (AMD EPYC, Intel Xeon).", "r²SCAN relaxation of the stack in our DFT code, 10 runs (267 atoms): 182 to 587 s each on 16 vCPUs (AMD EPYC, Intel Xeon)."]}